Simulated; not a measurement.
{"formula": "CuNiIO6", "space_group": "P4_2nm", "property": "relaxed structure and formation energy", "method": {"name": "r²SCAN", "program": "dft", "known_error": "On oxides and halides in our tests, it missed measured formation enthalpies by 0.07 eV per atom and volumes by 1% on average. Its competing phases and elements may have used any of our builds. Put on one zero, their energies agreed within 0.13 meV per atom in nine of ten, but about one magnetic run in fifty ended in another state."}, "notes": ["A learned potential took the relaxation's first steps, and DFT finished it. No distortion of lower symmetry was looked for, except any that an order of spins or orbitals brings, so the crystal may be unstable against one.", "The values with spin–orbit coupling rest on a further run, with no atom moved and the spins started along c. All the others leave it out.", "The hull is built from a list of measured and predicted phases of these elements, in the same method. Most of those were relaxed by a learned potential and then loosely by DFT, which in a few left the potential's cell as it was.", "In our tests the cohesive energies of 22 transition metals missed by 0.4 eV per atom on average, and a compound carries its elements' errors in proportion.", "A label such as O1 counts that element's sites, in the structure's order.", "Our list of phases has no other structure of this formula, so none was compared.", "r²SCAN binds monovalent Cu in oxides too weakly against divalent Cu and the metal, by about 0.1 eV for each Cu atom in our test against measurement. So it makes Cu₂O unstable against CuO and Cu, though the real one is stable.", "Without a U, r²SCAN can turn an insulating oxide or halide with moments into a metal.", "r²SCAN can give a metal moments that are too large, or that the real one lacks, and can choose the wrong order."], "caution": "Some of these results are doubtful; see the notes after them.", "values": {"formation_energy_eV_per_atom": -0.589, "energy_above_hull_meV_per_atom": 4, "cohesive_energy_eV_per_atom": 3.57, "band_gap_eV": 0.0, "states_at_fermi_level_per_eV_per_atom": 0.04, "unenhanced_sommerfeld_coefficient_mJ_per_K2_per_mol_of_atoms": 0.09, "density_g_per_cm3": 6.18, "volume_Å3_per_atom": 10.31, "magnetic_order": "ferrimagnetic", "kind_of_order_is_decided_in_this_method": true, "net_moment_μB_per_formula_unit": 0.0, "formation_energy_with_spin_orbit_eV_per_atom": -0.579, "band_gap_with_spin_orbit_eV": 0.0, "states_at_fermi_level_with_spin_orbit_per_eV_per_atom": 0.04, "dimensions_of_bonding": 3, "is_polar": true, "nearest_neighbours_Å": {"I–O": 1.9, "Cu–O": 1.98, "Ni–O": 1.98}, "neighbours": {"Cu": "6 O (4 at 1.98 and 2 at 1.99 Å) [CuO₆ octahedron, angles 77 to 100°]", "Ni": "6 O at 1.98 Å [NiO₆ octahedron, angles 77 to 100°]", "I": "6 O (4 at 1.90 and 2 at 1.91 Å) [IO₆ octahedron, angles 81 to 99°]", "O1": "1 I at 1.90 Å, 1 Ni at 1.98 Å and 1 Cu at 1.99 Å", "O2": "1 I at 1.91 Å, 1 Cu at 1.98 Å and 1 Ni at 1.98 Å", "O3": "1 I at 1.90 Å, 1 Cu at 1.98 Å and 1 Ni at 1.98 Å"}, "shortest_distances_of_other_pairs_Å": {"Cu–Ni": 2.98}, "lowest_mixture_of_other_formulas": [{"formula": "Cu(IO3)2", "space_group": "P2_1/m", "share_of_atoms": 0.5, "formation_energy_eV_per_atom": -0.397, "structure_is_from": "the Materials Project"}, {"formula": "CuNi2O4", "space_group": "Fd-3m", "share_of_atoms": 0.389, "formation_energy_eV_per_atom": -1.005, "structure_is_from": "the Materials Project"}, {"formula": "O2", "space_group": "C2/m", "share_of_atoms": 0.111, "formation_energy_eV_per_atom": -0.028, "structure_is_from": "the Materials Project"}], "energy_above_that_mixture_meV_per_atom": 4}, "structure": {"cell": {"a": 4.543, "c": 8.988}, "sites": [["Cu", "2a", 0, 0, 0], ["Ni", "2a", 0, 0, 0.3314], ["I", "2a", 0, 0, 0.6654], ["O", "4c", 0.1921, 0.1921, 0.8267], ["O", "4c", 0.1922, 0.1922, 0.5037], ["O", "4c", 0.2036, 0.2036, 0.1655]], "relaxed_in": "r²SCAN", "before_relaxation": {"source": "a calculated one from the Alexandria database", "space_group": "P4_2nm", "cell": {"a": 4.643, "c": 9.095}, "sites": [["Cu", "2a", 0, 0, 0], ["Ni", "2a", 0, 0, 0.3317], ["I", "2a", 0, 0, 0.6651], ["O", "4c", 0.1878, 0.1878, 0.8265], ["O", "4c", 0.1916, 0.1916, 0.5075], ["O", "4c", 0.2047, 0.2047, 0.1649]]}}, "notes_on_the_results": {"notes": ["The states at the Fermi level are averaged over about 0.1 eV. Its bands overlap so little that this average may be what gives it most of them, so they and the Sommerfeld coefficient are only rough.", "Through its 6 O, Cu shares edges with 1 Ni and 1 I, and corners with 4 Ni and 4 I. Through its 6 O, Ni shares edges with 1 Cu and 1 I, and corners with 4 Cu and 4 I. Through its 6 O, I shares edges with 1 Cu and 1 Ni, and corners with 4 Cu and 4 Ni.", "The formation energy is relative to fcc Cu, ferromagnetic fcc Ni, solid I₂ and O₂ molecules.", "Any gap is under 0.05 eV, as the valence and conduction bands touch or nearly do.", "With spin–orbit coupling it has no gap, as the valence and conduction bands, of both spins together, touch. Without it there is none, as they touch."]}, "run_times": {"relaxation_and_ground_state": ["The learned potential PET-OMat, first guess at the structure, which DFT may not use (18 atoms): 12 s on 4 vCPUs (AMD EPYC).", "r²SCAN single point, 10 runs (18 atoms): from 15 s (100 k-points, light settings) to 47 s (100 k-points, spin-polarised, light settings) on 4 vCPUs (Intel Xeon), summing to 5.8 min.", "r²SCAN single point, 10 runs (spin-polarised): from 18 s to 39 s (both of those: 36 atoms, 64 k-points, light settings) on 16 vCPUs, summing to 4.8 min.", "r²SCAN relaxation, 4 runs: from 14 s (18 atoms, 192 k-points, spin-polarised, 6 steps) to 58 s (36 atoms, 60 k-points, spin-polarised, 6 steps) on 16 vCPUs, summing to 2.1 min.", "r²SCAN single point with band energies, 3 runs (18 atoms, 486 k-points, spin-polarised): from 40 s (bands at 27 k-points) to 1.8 min (bands at 369 k-points) on 16 vCPUs (Intel Xeon), summing to 3.5 min.", "r²SCAN single point with density of states (18 atoms, 128 k-points, 1,024-point k-mesh for the density of states, spin-polarised): 34 s on 16 vCPUs (Intel Xeon).", "r²SCAN+SOC single point with density of states (18 atoms, 128 k-points, 1,024-point k-mesh for the density of states): 61 s on 16 vCPUs (Intel Xeon).", "r²SCAN+SOC single point with band energies (18 atoms, 128 k-points, bands at 16 k-points): 49 s on 16 vCPUs (Intel Xeon).", "Together these used 3.8 vCPU-hours."]}}